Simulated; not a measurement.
{"formula": "Rb3CuF7", "space_group": "P4/mbm", "property": "magnetic ground state among collinear orders", "method": {"name": "r²SCAN", "program": "dft", "known_error": "On oxides and halides that come out as metals without a U in our tests, it told rightly whether a magnet has a net moment or is an antiferromagnet in 25 of 44, and gave moments to 32 of 38 that have no magnetic order. Its competing phases and elements may have used any of our builds. Put on one zero, their energies agreed within 0.13 meV per atom in nine of ten, but about one magnetic run in fifty ended in another state."}, "notes": ["The moments are spins alone, and a site's is that within a sphere whose radius is about 0.4 of its atom's shortest bond.", "A label such as F1 counts that element's sites, in the structure's order.", "Without a U, r²SCAN can turn an insulating oxide or halide with moments into a metal.", "r²SCAN can give a metal moments that are too large, or that the real one lacks, and can choose the wrong order."], "caution": "Some of these results are doubtful; see the notes after them.", "structure": {"cell": {"a": 7.869, "c": 5.973}, "sites": [["Rb", "2a", 0, 0, 0], ["Rb", "4h", 0.1835, 0.6835, 0.5], ["Cu", "2d", 0, 0.5, 0], ["F", "2b", 0, 0, 0.5], ["F", "4g", 0.1589, 0.6589, 0], ["F", "8k", 0.3829, 0.8829, 0.2223]], "relaxed_in": "r²SCAN", "starting_structure": "a calculated one from the Alexandria database"}, "values": {"magnetic_order": "ferrimagnetic", "kind_of_order_is_decided_in_this_method": false, "net_moment_μB_per_formula_unit": 0.12, "magnetisation_T": 0.007, "site_moments_μB": {"Cu": [0.64, -0.64], "F1": 0.12, "F3": [0.13, -0.13]}, "spin_polarisation_at_fermi_level_percent": -28, "list_of_orders": [{"order": "the ground state's order (spins opposed in all of the Cu–Cu pairs at 5.56 Å and none at 5.97 Å)", "energy_meV_per_magnetic_atom": -1.3}, {"order": "parallel spins", "energy_meV_per_magnetic_atom": 0}, {"order": "spins opposed in half of the Cu–Cu pairs at 5.56 Å and all at 5.97 Å", "energy_meV_per_magnetic_atom": 6.1}, {"order": "spins opposed in half of the Cu–Cu pairs at 5.56 Å and none at 5.97 Å", "energy_meV_per_magnetic_atom": 6.2}]}, "ground_state": {"method": "r²SCAN", "program": "dft", "energy_above_hull_meV_per_atom": 7}, "notes_on_the_results": {"notes": ["By their coarse meshes of k-points, the list's energies can be several meV off.", "The polarisation is averaged over about 0.1 eV, and is negative since it favours the minority spin.", "One spin's valence bands overlap the other's conduction bands, or nearly do, so the crystal isn't a half-metal. For that and for its polarisation, the Fermi level is found with no smearing, since smearing would put it beyond both of those edges.", "The magnetic order is undecided, since the lowest states are too close to rank with confidence. One of them has a net moment of 1.0 μB per formula unit, and the values are for another. Spins are opposed in all of the Cu–Cu pairs at 5.56 Å and in none at 5.97 Å.", "This is the lowest state found from seven collinear starts. The list's distances and energies, per Cu, are from rougher runs with fewer k-points, on the structure relaxed from parallel spins. With the full k-points, and relaxed only where that promised a gain, this state lies 1.4 meV per Cu below parallel spins. Relaxing this order promised next to no gain, so its structure is the one to which the parallel start relaxed. The list leaves out further states, from +6.3 up.", "The ground state's Fermi level lies less than 0.1 eV below a gap of about 0.8 eV, with 2 holes between them for every 22 atoms. It isn't a half-metal: the majority spin has a gap of 0.23 eV, but the bands that touch have opposite spins."]}}